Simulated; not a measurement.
{"formula": "Ce3Si2S8Br", "space_group": "C2/c", "property": "magnetic ordering temperature, exchange couplings and magnons", "method": {"name": "r²SCAN fit to collinear orders' energies, with a classical Monte Carlo", "program": "The DFT code and UppASD 6.0.2", "known_error": "Our tests had too few crystals with such spins to give its error."}, "notes": ["These values belong to the calculated collinear order, which may well not be the real one, and another order would have others.", "The Curie–Weiss temperature is much rougher than an ordering temperature, and can have the wrong sign where couplings compete.", "With the same couplings, quantum spins S would have mean-field and Curie–Weiss temperatures (S + 1)/S times as large as these classical ones.", "An element's sites are numbered as they come in the structure.", "The remaining notes are on the crystal's structure and ground state.", "r²SCAN leaves the 4f electron of trivalent Ce at the Fermi level, which can make an insulator a metal. A partly filled 4f shell has several states in r²SCAN, and a calculation can end in one that is up to 0.1 eV per atom above the lowest.", "r²SCAN can choose the wrong magnetic order, or give one to a crystal that really has none."], "caution": "Some of these results are doubtful; see the notes after them.", "structure": {"cell": {"a": 15.817, "b": 7.783, "c": 11.015, "beta": 97.07}, "sites": [["Ce", "4e", 0, 0.1093, 0.25], ["Ce", "8f", 0.1953, 0.3778, 0.6845], ["Si", "8f", 0.1603, 0.0334, 0.0307], ["S", "8f", 0.067, 0.1549, 0.5506], ["S", "8f", 0.1457, 0.2473, 0.1434], ["S", "8f", 0.1489, 0.0924, 0.8421], ["S", "8f", 0.2167, 0.4288, 0.4151], ["Br", "4e", 0, 0.5055, 0.25]], "relaxed_in": "r²SCAN", "starting_structure": "a measured one from the Crystallography Open Database"}, "values": {"curie_temperature_K": null}, "ground_state": {"method": "r²SCAN", "program": "dft", "energy_above_hull_meV_per_atom": 0, "magnetic_order": "ferrimagnetic", "kind_of_order_is_decided_in_this_method": false}, "notes_on_the_results": {"notes": ["The fit is too poor for any of the figures below to be given as a value. Such a misfit comes from couplings of more than two spins, from orbitals that are filled differently in different orders, or from longer couplings than could be fitted.", "The couplings are from the energies of collinear orders, with the relaxed crystal held. 37 runs were made, in cells of up to 56 atoms, of which 5 are left out, for moments that changed their sizes or directions. The k-meshes have 18 to 30 points.", "They are fitted to E = −Σ J e·e over pairs of unit vectors, so a positive J favours parallel spins. There are 7 couplings, out to 5.8 Å, which take in those of longer bonds. Of the couplings, 6 are too small to tell from none, and taken as none. The fit misses the energies by 2.2 meV per spin, where those energies span 9.1 meV per spin. The spins are Ce1 1.0 and Ce2 1.0 μB, by the orders' net moments. Spin–orbit coupling is left out, and the functional describes the f moments of Ce badly, so what follows may be far from the truth.", "The chief couplings in meV, each with the first atom's number of such neighbours and how their spins lie: Ce2–Ce2 +0.67 (2 at 4.43 Å, opposed).", "All of one atom's couplings add up to: Ce1 0.00, Ce2 −1.33 meV. In such a sum each counts as positive where it favours this order. In the model, parallel spins lie 0.89 meV per spin below this order, with the structure held.", "Cooled in UppASD, the model ends in a spiral or canted state, 0.89 meV per spin below this order. In that state the Ce2–Ce2 pairs at 4.43 Å that are opposed in this order have a mean cosine of +1.00. The gain is under twice what the fit misses its own energies by, so it doesn't show which state is really lower.", "In a classical Monte Carlo (UppASD) it is disordered even at a twenty-fifth of the 5.2 K of mean field, so no ordering temperature or magnons are given. Its couplings of over a twentieth of the strongest join the spins only into chains. The Curie–Weiss temperature is +3.4 K. In a ferrimagnet the Curie–Weiss temperature describes only the susceptibility far above the transition, and says little about the transition itself.", "The remaining notes are on the crystal's structure and ground state.", "The magnetic order is undecided, since the lowest states are too close to rank with confidence.", "Beside the open 4f shell of trivalent Ce, the gap in r²SCAN usually opens at the 4f levels, and one of this size was typically a third of HSE06's in our tests."]}, "run_times": {"this_property": ["r²SCAN single point, 28 runs (spin-polarised): from 2.5 min (28 atoms, 30 k-points) to 48 min (56 atoms, 18 k-points) on 16 vCPUs (AMD EPYC), summing to 9.4 h.", "r²SCAN single point, 9 runs (56 atoms, 18 k-points, spin-polarised): 22 to 80 min each on 32 vCPUs (AMD EPYC), summing to 5.8 h.", "r²SCAN single point, with its SCF unconverged, 3 runs (56 atoms, 18 k-points, spin-polarised): 6.2 to 9.7 min each on 16 vCPUs (AMD EPYC), summing to 22 min.", "UppASD, classical Heisenberg Monte Carlo temperature scan with the model's ground state (6 spins and 4 couplings per cell, supercells of some thousands of spins): 17 s on 16 vCPUs (AMD EPYC).", "Together these used 343 vCPU-hours."]}}